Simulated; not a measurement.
{"formula": "K2PuNb3O12", "space_group": "R-3m", "property": "relaxed structure and formation energy", "method": {"name": "r²SCAN", "program": "dft", "known_error": "On compounds of Pa to Cm in our tests, with or without rVV10, it missed over 50 measured formation enthalpies by 0.07 to 0.08 eV per atom and 147 volumes by 2.2% on average."}, "notes": ["A learned potential took the relaxation's first steps, and DFT finished it. No distortion of lower symmetry was looked for, except any that an order of spins or orbitals brings, so the crystal may be unstable against one.", "The values with spin–orbit coupling rest on a further run, with no atom moved and the spins started along c. All the others leave it out. With Pa to Cm we haven't tested the coupling's effect on the formation energy against measurement, and it can differ much between functionals and between programs.", "The hull is built from a list of measured and predicted phases of these elements, in the same method. Most of those were relaxed by a learned potential and then loosely by DFT, which in a few left the potential's cell as it was.", "In our tests the cohesive energies of 22 transition metals missed by 0.4 eV per atom on average, and a compound carries its elements' errors in proportion.", "In our tests the cohesive energies of Th to Cm missed by up to 1 eV per atom.", "The density takes Pu's mass number as 244.", "A label such as O1 counts that element's sites, in the structure's order.", "The formation energy is relative to bcc K, distorted δ-Pu (not its usual form, antiferromagnetic in r²SCAN, unlike the real metal), bcc Nb and O₂ molecules.", "Our list of phases has no other structure of this formula, so none was compared.", "A partly filled 5f shell has several states in r²SCAN, and a calculation can end in one that is up to 0.1 eV per atom above the lowest, with another gap and another ranking of the magnetic orders.", "The moments on plutonium are the spins alone, without the orbital moment, which opposes the spin and is usually as large or larger. The real moments on plutonium, and their order, may be quite different, or they may vanish.", "Plutonium has no stable isotope, so this crystal is radioactive.", "Its gap is called direct or indirect in the zone of the magnetic cell, which is twice as large as the crystal's primitive cell and folds its bands. r²SCAN puts the filled 5f levels of plutonium too high and the empty ones too low, so the real gap may be much wider than r²SCAN's, as it was by 1.5 to 2 eV in our tests of three dioxides.", "With spin–orbit coupling a gap in r²SCAN is usually too narrow, so it needn't be nearer the real one than the gap without.", "r²SCAN can choose the wrong magnetic order, or give one to a crystal that really has none."], "caution": "Some of these results are doubtful; see the notes after them.", "structure": {"cell": {"a": 7.367, "c": 18.692}, "sites": [["K", "6c", 0, 0, 0.3998], ["Pu", "3a", 0, 0, 0], ["Nb", "9d", 0.5, 0, 0.5], ["O", "18h", 0.1263, 0.8737, 0.1856], ["O", "18h", 0.1275, 0.8725, 0.9385]], "relaxed_in": "r²SCAN", "before_relaxation": {"source": "a calculated one from the Alexandria database", "space_group": "R-3m", "cell": {"a": 7.48, "c": 18.918}, "sites": [["K", "6c", 0, 0, 0.3974], ["Pu", "3a", 0, 0, 0], ["Nb", "9d", 0.5, 0, 0.5], ["O", "18h", 0.1262, 0.8738, 0.1859], ["O", "18h", 0.1266, 0.8734, 0.9385]]}}, "values": {"formation_energy_eV_per_atom": -2.629, "energy_above_hull_meV_per_atom": 82, "cohesive_energy_eV_per_atom": 5.87, "band_gap_eV": 1.45, "gap_is_direct": true, "least_direct_gap_eV": 1.45, "density_g_per_cm3": 4.5, "volume_Å3_per_atom": 16.27, "magnetic_order": "antiferromagnetic", "kind_of_order_is_decided_in_this_method": true, "net_moment_μB_per_formula_unit": 0.0, "formation_energy_with_spin_orbit_eV_per_atom": -2.667, "band_gap_with_spin_orbit_eV": 1.31, "dimensions_of_bonding": 3, "is_polar": false, "nearest_neighbours_Å": {"Nb–O": 1.95, "Pu–O": 1.99, "K–O": 3.05}, "neighbours": {"K": "9 O (3 at 3.05, 3 at 3.45 and 3 at 3.55 Å) [6 more O at 3.72 Å]", "Pu": "6 O at 1.99 Å [PuO₆ octahedron]", "Nb": "6 O (4 at 1.95 and 2 at 2.03 Å) [NbO₆ octahedron]", "O1": "2 Nb at 1.95 Å (141° apart) and 2 K at 3.05 and 3.45 Å", "O2": "1 Pu at 1.99 Å, 1 Nb at 2.03 Å and 1 K at 3.55 Å"}, "shortest_distances_of_other_pairs_Å": {"Nb–Nb": 3.68, "K–K": 3.75, "Pu–Nb": 3.77}, "lowest_mixture_of_other_formulas": [{"formula": "KNb5O13", "space_group": "Pbcm", "share_of_atoms": 0.528, "formation_energy_eV_per_atom": -2.877, "structure_is_from": "the Materials Project"}, {"formula": "K2Pu2O7", "space_group": "P-1", "share_of_atoms": 0.306, "formation_energy_eV_per_atom": -2.639, "structure_is_by_analogy": true}, {"formula": "KNbO3", "space_group": "R3m", "share_of_atoms": 0.139, "formation_energy_eV_per_atom": -2.777, "structure_is_from": "the Materials Project"}, {"formula": "O2", "space_group": "C2/m", "share_of_atoms": 0.028, "formation_energy_eV_per_atom": -0.028, "structure_is_from": "the Materials Project"}], "energy_above_that_mixture_meV_per_atom": 82}, "notes_on_the_results": {"notes": ["Through its 6 O, Pu shares corners with 6 Nb. Through its 6 O, Nb shares corners with 2 Pu and 4 Nb (Nb–O–Nb 141°). That count leaves out K.", "Its band edges weren't searched for again with spin–orbit coupling, so its gap with that may be too wide."]}, "run_times": {"relaxation_and_ground_state": ["The learned potential PET-OMat, first guess at the structure, which DFT may not use (18 atoms): 9 s on 4 vCPUs (AMD EPYC).", "r²SCAN single point, 5 runs (18 atoms): from 8 s (3×3×3 k-mesh, light settings) to 38 s (50 k-points, spin-polarised, light settings) on 4 vCPUs (Intel Xeon), summing to 2.3 min.", "r²SCAN single point, 10 runs (spin-polarised): from 14 s (36 atoms, 25 k-points, light settings) to 98 s (36 atoms, 32 k-points, light settings) on 16 vCPUs, summing to 6.6 min.", "r²SCAN relaxation (18 atoms, 3×3×3 k-mesh, spin-polarised, 5 steps): 24 s on 16 vCPUs (Intel Xeon).", "r²SCAN single point with band energies, 4 runs (36 atoms, spin-polarised): from 32 s (16 k-points, bands at 10 k-points) to 39 s (64 k-points, bands at 26 k-points) on 16 vCPUs (Intel Xeon), summing to 2.3 min.", "r²SCAN+SOC single point with band energies (36 atoms, 16 k-points, bands at 10 k-points): 3.4 min on 16 vCPUs (Intel Xeon).", "Together these used 3.5 vCPU-hours."]}}